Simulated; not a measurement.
{"formula": "C18H26K2N2O4S4", "space_group": "P-1", "property": "spin–orbit splittings at the band edges", "method": {"name": "r²SCAN with spin–orbit coupling", "program": "dft", "known_error": "In our tests on 11 semiconductors with no atom heavier than tellurium, r²SCAN's split-off energies were typically 5% under the measured ones (in Carrier and Wei, arXiv:cond-mat/0403409), while its gaps are usually too narrow, and its spin splittings have had only one test against measurement (Sakano et al., arXiv:1205.3005)."}, "notes": ["The bands, and so the gap, were made self-consistent with spin–orbit coupling, with no atom moved.", "The crystal has an inversion, which with time reversal keeps every level twofold, so no band's spins are split.", "Coordinates of k are in the reciprocal axes of the conventional cell.", "The remaining notes are on the crystal's structure and ground state.", "The gap in r²SCAN+rVV10 is typically 20 to 30% too narrow, by our tests."], "values": {"r²SCAN_gap_without_the_coupling_eV": 2.99, "r²SCAN_gap_with_the_coupling_eV": 2.99, "valence_top_at": "near k = (0.5, 0.38, −0.5)", "conduction_bottom_at": "zone-boundary point k = (0.5, 0, −0.5)", "valence_spin_splitting_meV": 0, "valence_spin_splitting_coefficient_α_eV_Å": 0, "conduction_spin_splitting_meV": 0, "conduction_spin_splitting_coefficient_α_eV_Å": 0}, "structure": {"cell": {"a": 6.333, "b": 7.98, "c": 12.025, "alpha": 102.23, "beta": 102.98, "gamma": 92.35}, "sites": [["K", "2i", 0.0852, 0.1778, 0.4068], ["C", "2i", 0.0129, 0.1233, 0.8259], ["C", "2i", 0.0903, 0.7952, 0.8654], ["C", "2i", 0.1142, 0.1442, 0.1378], ["C", "2i", 0.124, 0.6182, 0.888], ["C", "2i", 0.1526, 0.9812, 0.1567], ["C", "2i", 0.2163, 0.063, 0.828], ["C", "2i", 0.2553, 0.9005, 0.8483], ["C", "2i", 0.3383, 0.4711, 0.7554], ["C", "2i", 0.4951, 0.4282, 0.0326], ["O", "2i", 0.2807, 0.0052, 0.5639], ["O", "2i", 0.4746, 0.7033, 0.5418], ["N", "2i", 0.3237, 0.5493, 0.8649], ["H", "2i", 0.0164, 0.4699, 0.1646], ["H", "2i", 0.0187, 0.7516, 0.1923], ["H", "2i", 0.1306, 0.6232, 0.9806], ["H", "2i", 0.2442, 0.2269, 0.1266], ["H", "2i", 0.3119, 0.9348, 0.1595], ["H", "2i", 0.343, 0.1418, 0.8104], ["H", "2i", 0.3758, 0.1012, 0.6178], ["H", "2i", 0.3669, 0.9054, 0.5585], ["H", "2i", 0.343, 0.4258, 0.0604], ["H", "2i", 0.4131, 0.853, 0.8474], ["H", "2i", 0.3861, 0.621, 0.5658], ["H", "2i", 0.4519, 0.6622, 0.4564], ["H", "2i", 0.4968, 0.6952, 0.0256], ["S", "2i", 0.1248, 0.4709, 0.6393], ["S", "2i", 0.4293, 0.624, 0.2627]], "relaxed_in": "r²SCAN+rVV10", "starting_structure": "a measured one from the Crystallography Open Database"}, "ground_state": {"method": "r²SCAN+rVV10", "program": "dft", "energy_above_hull_meV_per_atom": 121, "magnetic_order": "none"}, "notes_on_the_results": {"notes": ["Without the coupling, neither edge is a threefold level that lies clear of the other bands, so no split-off energy is given."]}, "run_times": {"this_property": ["r²SCAN single point, 2 runs (56 atoms): 9 s (20 k-points) and 18 s (72 k-points) on 16 vCPUs (AMD EPYC).", "r²SCAN single point with band energies, 3 runs (56 atoms, 20 k-points): from 18 s (bands at 64 k-points) to 25 s (bands at 105 k-points) on 16 vCPUs (AMD EPYC), summing to 64 s.", "r²SCAN+SOC single point with band energies (56 atoms, 20 k-points, with a search for the band edges over many further k-points): 30 s on 16 vCPUs (AMD EPYC).", "Together these used 32 vCPU-minutes."]}}